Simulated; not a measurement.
{"formula": "GdYF6", "space_group": "P-6", "property": "Bader charges", "method": {"name": "r²SCAN, with Bader's analysis of the density", "program": "our DFT code", "known_error": "In our tests on over 100 crystals, our DFT code's and VASP's mean charges of an element differed by 0.01 e in the median, and by about 0.3 e at most, in perchlorates, where our DFT code's match a calculation with all the electrons."}, "notes": ["A Bader charge is not an oxidation state: in a salt it's usually smaller, and in an alloy it also counts how the atoms share the space.", "Our own script averages the atoms' charges, and gives any maximum of the density on a bond between two like atoms of a non-metal or metalloid to those atoms.", "The remaining notes are on the crystal's structure and ground state.", "The gap of a halide in r²SCAN is typically 25 to 35% too narrow, by our tests.", "r²SCAN can choose the wrong magnetic order, or give one to a crystal that really has none."], "caution": "The crystal's structure or ground state is in some doubt; see the notes after the results.", "structure": {"cell": {"a": 5.922, "c": 3.618}, "sites": [["Gd", "1a", 0, 0, 0], ["Y", "1d", "1/3", "2/3", 0.5], ["F", "3j", 0.0738, 0.4232, 0], ["F", "3k", 0.2621, 0.2523, 0.5]], "relaxed_in": "r²SCAN", "starting_structure": "a calculated one from the Open Quantum Materials Database"}, "values": {"mean_charges_e": {"Gd": 2.36, "Y": 2.42, "F": -0.8}, "mean_basin_volumes_Å3": {"Gd": 13.3, "Y": 11.6, "F": 13.5}}, "ground_state": {"method": "r²SCAN", "program": "our DFT code", "energy_above_hull_meV_per_atom": 21, "magnetic_order": "ferromagnetic", "kind_of_order_is_decided_in_this_method": false}, "notes_on_the_results": {"notes": ["The basins leave out 4% of the cell, where the density is under 0.001 electrons per bohr³.", "The remaining notes are on the crystal's structure and ground state.", "The magnetic order is undecided, since the lowest states are too close to rank with confidence.", "The gap depends on the order: in r²SCAN and on the same k-points, another state, with opposed spins and no net moment, has a gap that is 0.18 eV wider."]}, "run_times": {"this_property": ["Our DFT code, r²SCAN single point with Bader charges (8 atoms, 490 k-points, spin-polarised): 82 s on 4 vCPUs (Intel Xeon)."]}}